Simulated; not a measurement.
{"formula": "CeAgSi2", "space_group": "Cmcm", "property": "altermagnetism and spin splitting", "method": {"name": "r²SCAN", "program": "dft", "known_error": "Its classing of a given order agreed with a second analysis for all 137 antiferromagnets in our tests, so it is as sure as the calculated order and structure."}, "notes": ["The remaining notes are on the crystal's structure and ground state.", "r²SCAN leaves the 4f electron of trivalent Ce at the Fermi level, which can make an insulator a metal. A partly filled 4f shell has several states in r²SCAN, and a calculation can end in one that is up to 0.1 eV per atom above the lowest.", "r²SCAN can give a metal moments that are too large, or that the real one lacks, and can choose the wrong order."], "values": {"is_altermagnet": false, "largest_spin_moment_within_a_sphere_μB": 0.88}, "structure": {"cell": {"a": 4.239, "b": 17.54, "c": 4.244}, "sites": [["Ce", "4c", 0, 0.0976, 0.25], ["Ag", "4c", 0, 0.7518, 0.25], ["Si", "4c", 0, 0.3357, 0.25], ["Si", "4c", 0, 0.4676, 0.25]], "relaxed_in": "r²SCAN", "starting_structure": "a calculated one from the Materials Project"}, "ground_state": {"method": "r²SCAN", "program": "dft", "energy_above_hull_meV_per_atom": 0, "magnetic_order": "antiferromagnetic"}, "notes_on_the_results": {"notes": ["In the calculated order, spins are opposed in all of the Ce–Ce pairs at 4.03 Å and in half at 4.24 Å. The real crystal's pattern can be another.", "It isn't an altermagnet, since a translation takes one spin's atoms to the other's, which makes the two spins' bands the same at every k-point. None of the orders that were searched is one."]}}